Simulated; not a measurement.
{"step": "MoCl4* → MoCl3* + Cl*", "covered_by": "Cl*, 6 in the cell, or 5.3 a nm²", "face": "Mo(110)", "about": "Part of a network of reactions for the thermal atomic layer deposition of Mo on itself. The slab was cut from the crystal at rev-vdW-DF2's lattice (a = 3.149 Å), and is 6.7 Å thick, with its lowest 50% of atoms held. In rev-vdW-DF2's tests of this slab with Cl, CO and an adatom, a finer k-mesh than the energies' moved an energy of adsorption by up to 0.03 eV (1.5%), a wider cell (where the site was the same) by 0.02 eV (0.8%), and more held layers by 0.02 eV (0.9%), where the percentages are of those energies' mean size. ", "method": "Plane-wave PAW DFT in our DFT code. rev-vdW-DF2 made the structures and vibrations, from starts that learned potentials proposed, and r²SCAN+rVV10, optB88-vdW and RPBE are single points on those structures. optB88-vdW is close kin to rev-vdW-DF2, so their agreement shows little. RPBE has no dispersion, so it binds large fragments too weakly, to the slab and to each other. A star marks what is adsorbed. Energies are electronic, with no zero-point energy unless they say so. PET-MAD ran with D3 dispersion. The slab is Mo64, with its lowest 32 atoms held, in a cell of 1.12 nm² by 22.5 Å, with a dipole correction. Its k-mesh is 2×2 shifted for structures and 3×3 for energies, which are extrapolated from a Gaussian smearing of 0.2 eV. Each energy had a search for lower electronic states. rev-vdW-DF2's also tested for a magnet, and the other methods have spin only where it found one. In a bond or a structure the slab's atoms are marked (s) and the layer's (l), and z is from the slab's highest atom under the layer alone. Atoms count as bonded within 1.22 times the sum of their covalent radii plus 0.1 Å, and hollows of different stacking aren't told apart. Wavenumbers are with the slab held still, so by the reduced mass the stretch of a bond to one of its atoms is too low, by up to about half where that atom is much the lighter. The layer is held still too, so the stretch of a heavy atom's bond to one of its light atoms can be several times too low. The layer's copies are spectators, and whatever the equation names is added to them. Every structure has that same count, which stay whole on the slab but are arranged anew, and its energy is taken against the layer alone, as its own search arranged it, which needn't be the lowest way. What is added can squeeze the spectators into the rest of a small cell, which can cost more than on a wide face at this coverage. Only a metal atom that is added, bare or in a complex, may bond to spectators, and not if one of its ligands is their like. Any other bond to one counts as another species, and so as another step. Whether such a layer would form, or last at a process's temperature, isn't tested here. Each reactant and product is at its lowest found, in a cell of its own with the whole layer. But MoCl4* was sought by landing the free molecule, so a lower form may lie behind a barrier. A path may pass through such a form, and the values still count from the given one.", "the_layer_alone_in_rev-vdW-DF2": {"copies_by_their_bonds": {"Cl to 3 Mo": 6}}, "search": "The learned potential PET-MAD began 18 scans and 40 guesses with the bonds half made, tried tops in 64 further arrangements of the spectators, and refined the lowest. DFT tried 3 of its lowest paths, and a lower one may exist. Moves between sites, of the spectators too, are taken to be faster than the step.", "known_errors": ["Against 15 barriers of small molecules on Ru, Rh, Ir and NiAl, derived from measurements (three are those of functionals that match molecular beams, one of them RPBE), the mean absolute error was 0.41 eV (46% of the mean size) in rev-vdW-DF2, 0.50 (55%) in r²SCAN+rVV10, 0.35 (39%) in optB88-vdW and 0.16 (18%) in RPBE. On average rev-vdW-DF2 put the 7 from the gas 0.56 eV (77%) too low, the 5 splittings on the surface 0.29 eV (31%) too low and the 3 recombinations 0.28 eV (22%) too high. In rev-vdW-DF2, 29 differences between them of over 0.2 eV (0.87 on average) were 58% off, and 86% had the right sign. So rev-vdW-DF2 missed our pass mark (0.2 eV and 25%, with differences under 50% off and 85% right in sign). RPBE met it. Trends between faces are barely tested. No measured case had a halogen, a precursor or a large ligand, or was on Mo or a silicide.", "In all 26 whole reactions that were checked against tabulated enthalpies (of metal halides, carbonyls and RuO₄), all four methods put the way from the gaseous precursor to the film too far uphill, by a mean 1.6 to 1.9 eV a molecule (47% to 57% of the mean size). Their spread doesn't show this error, and how it's shared among the steps is unknown.", "That check is of clean faces. Among spectators only two values were checked, water's binding among O on Ru and CO's barrier to burning among O on Rh (with 0.44 of a layer, against the measured 0.5), and the mean absolute error was 0.18 eV (20% of the mean size) in rev-vdW-DF2, 0.33 (37%) in r²SCAN+rVV10, 0.18 (21%) in optB88-vdW and 0.27 (30%) in RPBE. These are too few for a pass.", "A lower arrangement may exist. A fragment that is no step's reactant has seldom had such a start.", "Of 161 random states and tops on covered faces, a search twice as long from another seed found one lower by over 0.1 eV for 29 (18%), by 1.12 eV at most, and only a higher one for 25. It found one for 1 of the 2 that had none.", "In 14 random cases with no spin in the narrower cells, VASP's r²SCAN+rVV10 gave the saddles' heights over their two ends within 0.008 eV of this program's on average (1.0% of their mean size), and 0.04 eV at worst."], "outcome": "The top is a saddle that was converged on DFT's forces, with a negative curvature along its mode. DFT relaxations from its two sides gave the structures before and after it. Those could stop at 0.05 eV/Å, so either may be a shelf and no true minimum.", "top_above_the_reactants_eV": {"covered": {"rev-vdW-DF2": 0.63, "r²SCAN+rVV10": 0.88, "optB88-vdW": 0.71, "RPBE": 0.65, "range": "0.25 eV, 35% of their mean size (0.25 eV without RPBE)"}, "clean": {"rev-vdW-DF2": 0.17, "r²SCAN+rVV10": 0.18, "optB88-vdW": 0.17, "RPBE": 0.16}}, "top_above_the_free_molecule_eV": {"covered": {"rev-vdW-DF2": -3.58, "r²SCAN+rVV10": -3.61, "optB88-vdW": -3.45, "RPBE": -0.99, "range": "2.62 eV, 90% of their mean size (0.16 eV without RPBE)", "signs": "agree"}, "clean": {"rev-vdW-DF2": -5.58, "r²SCAN+rVV10": -5.73, "optB88-vdW": -5.47, "RPBE": -3.43}}, "rise_of_the_top_from_the_clean_face_eV": {"rev-vdW-DF2": 2.0, "r²SCAN+rVV10": 2.12, "optB88-vdW": 2.02, "RPBE": 2.44, "range": "0.44 eV, 21% of their mean size (0.12 eV without RPBE)", "signs": "agree"}, "entrance": "PET-MAD pressed the molecule through the layer onto the slab and lifted it off in several ways, and DFT relaxed only the highest point of the lowest one or two, with the height of its centre held and springs that keep its bonds from stretching far, which can raise it. A point whose layer then moved by over 0.8 Å is passed over, so the easiest way in may be lower. It lay 5.4 Å from the slab, and at -0.17 eV against the free molecule in rev-vdW-DF2. So no clear barrier over the gas was seen, but the potential may hide one further in.", "rates": {"about": "By transition-state theory, at kT/h over the highest in free energy of the top and the two sides, with no tunnelling, diffusion or count of equivalent paths. Where two fragments meet, a constant is per site, and is to be multiplied by both coverages. The adsorbate's atoms vibrate harmonically on a rigid slab, with imaginary modes and those under 50 cm⁻¹ raised to that, which understates the entropy of what is loosely bound. They leave out the layer's own vibrations and the entropy of its arrangements. The products apart have no energy here, so no rise to them is counted.", "°C": [200, 300, 400], "forward": {"rev-vdW-DF2_zero_point_change_to_the_top_eV": -0.02, "rev-vdW-DF2_prefactor_over_the_top_at_300_°C_per_s": "5.4e+12", "log10_rate_constant_per_s": {"rev-vdW-DF2": [6.2, 7.4, 8.2], "r²SCAN+rVV10": [3.5, 5.2, 6.3], "optB88-vdW": [5.3, 6.6, 7.6], "RPBE": [6.0, 7.2, 8.0], "range": [2.7, 2.2, 1.9], "range_without_RPBE": [2.7, 2.2, 1.9]}}, "from_the_gas": {"about": "Of an ideal gas that is trapped at every collision, and then either leaves or takes this step, on 15 sites a nm². It assumes a free way to where the path begins, which may be a ready hole in the layer, so the real chance may be orders of magnitude lower.", "collisions_per_site_and_s_at_10_Pa": [5200.0, 4800.0, 4400.0], "log10_chance_per_collision_if_the_way_in_is_free": {"rev-vdW-DF2": [0.0, 0.0, 0.0], "r²SCAN+rVV10": [0.0, 0.0, 0.0], "optB88-vdW": [0.0, 0.0, 0.0], "RPBE": [0.0, 0.0, 0.0], "range": [0.0, 0.0, 0.0], "range_without_RPBE": [0.0, 0.0, 0.0]}}}, "in_rev-vdW-DF2": {"apart": {"MoCl4*": "Mo to 5 Mo; Cl to 1 Mo (×4)", "Cl*": "Cl to 3 Mo"}, "along_the_path": {"before": {"eV_against_the_top_on_the_structures_mesh": -0.5, "parting_Mo1–Cl5_Å": 2.45, "bonded": "Mo to 3 Mo; Cl to 1 Mo (×4)"}, "top": {"eV_against_the_top_on_the_structures_mesh": 0.0, "parting_Mo1–Cl5_Å": 3.03, "bonded": "Mo to 4 Mo; Cl to 1 Mo; Cl to 2 Mo; Cl to 3 Mo"}, "after": {"eV_against_the_top_on_the_structures_mesh": -0.4, "parting_Mo1–Cl5_Å": 3.79, "bonded": "Mo to 4 Mo; Cl to 1 Mo; Cl to 3 Mo (×2)"}}, "at_the_top": {"bonds_to_the_slab_Å": {"Mo1–Mo(s)": [2.44, 2.56, 3.07, 3.38], "Cl2–Mo(s)": [2.52], "Cl4–Mo(s)": [2.57, 2.61], "Cl5–Mo(s)": [2.45, 2.64, 2.64]}, "own_bonds_Å": {"Mo1–Cl2": 2.39, "Mo1–Cl3": 2.33, "Mo1–Cl4": 2.57}, "bader_charge_e": -1.34, "bader_charges_e": {"Mo1": 0.86, "Cl2": -0.54, "Cl3": -0.53, "Cl4": -0.57, "Cl5": -0.56}, "work_function_eV": {"the_layer_alone": 4.61, "with_it": 5.03}, "wavenumbers_cm-1": "55i 52 72 90 115 132 150 162 166 188 196 213 250 296 335", "to_the_nearest_spectators_Å": ["Cl2–Cl(l) 3.23", "Cl4–Cl(l) 3.29", "Cl5–Cl(l) 3.43"], "structure_Å": "Mo1 0.00 0.00 1.95; Cl2 -2.07 -1.04 2.53; Cl3 0.22 1.64 3.59; Cl4 2.55 -0.23 2.10; Cl5 0.49 -2.99 1.84; Mo(s) -2.09 -1.12 0.01; Mo(s) 0.61 -1.29 -0.18; Mo(s) -0.29 1.34 -0.07; Mo(s) 2.43 1.34 0.01; Mo(s) 3.34 -1.20 -0.14; Mo(s) -1.15 -3.73 -0.08; Mo(s) 1.63 -3.82 -0.16; Cl(l) -4.78 0.59 1.85; Cl(l) 2.87 3.03 1.85; Cl(l) -2.51 -4.64 1.84"}}, "notes": ["Past the top further bonds part, to give MoCl2* + 2 Cl*, so the path doesn't end at the equation's products.", "Where a top lies below the reactants or the products, the barrier is only the rise to the higher of those."], "doubts": ["Some of these results are doubtful; see the notes after them."], "notes_on_the_results": {"doubts": ["On PET-MAD 9 of 56 starts of MoCl4* broke up, so it may split where it reaches the slab, as most of those starts put it in a ready hole in the layer. Its state is only the lowest that stayed whole.", "In rev-vdW-DF2 4 of 5 starts of MoCl4* on the clean face didn't stay as they were. The lowest of those became MoCl2* + 2 Cl*, 0.98 eV below the given state, which may be short-lived.", "On PET-MAD 63 of 64 starts of MoCl4* on the clean face broke up, so it may split as it lands. Its state is only the lowest that stayed whole."]}, "run_times": ["a search for a fragment's layers with the learned potential PET-MAD (80 atoms): 1,005 s on 16 vCPUs (AMD EPYC).", "anneals by molecular dynamics, and relaxations with a learned potential, and not DFT (70 atoms): 75 s on one shared H100.", "relaxations with a learned potential, and not DFT (70 atoms): 1 s on one shared H100.", "rev-vdW-DF2 relaxation of a slab in our DFT code, 5 runs (70 atoms): 36 to 58 s each on 16 vCPUs (AMD EPYC).", "rev-vdW-DF2 single point on a slab in our DFT code, with a search for lower electronic states, 3 runs (70 to 75 atoms): 20 to 370 s each on 16 vCPUs (AMD EPYC).", "a search for a fragment's poses with the learned potential PET-MAD (69 atoms): 373 s on 16 vCPUs (AMD EPYC).", "a search for a step's saddles with the learned potential PET-MAD, 2 runs (69 to 75 atoms): 458 to 701 s each on 16 vCPUs (AMD EPYC, Intel Xeon).", "a search for a fragment's poses among spectators with the learned potential PET-MAD (75 atoms): 572 s on 16 vCPUs (Intel Xeon).", "rev-vdW-DF2 search for a saddle and its ends in our DFT code, with the learned potential PET-MAD choosing the steps (75 atoms): 1,728 s on 16 vCPUs (AMD EPYC).", "r²SCAN+rVV10 single point on a slab in our DFT code, with a search for lower electronic states, 2 runs (70 to 75 atoms): 107 to 230 s each on 16 vCPUs (AMD EPYC).", "optB88-vdW single point on a slab in our DFT code, with a search for lower electronic states, 2 runs (70 to 75 atoms): 40 to 67 s each on 16 vCPUs (AMD EPYC, Intel Xeon).", "RPBE single point on a slab in our DFT code, with a search for lower electronic states, 2 runs (70 to 75 atoms): 29 to 38 s each on 16 vCPUs (AMD EPYC).", "rev-vdW-DF2 force constants of an adsorbate by finite differences in our DFT code (75 atoms): 582 s on 16 vCPUs (AMD EPYC)."]}